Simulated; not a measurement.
{"formula": "TiAuIn", "space_group": "F-43m", "property": "relaxed structure and formation energy", "method": {"name": "r²SCAN", "program": "our DFT code", "known_error": "On alloys and other crystals with few anions or none in our tests, it missed measured formation enthalpies by 0.05 eV per atom and volumes by 1.5% on average. Its competing phases and elements may have used one too. Put on one zero, their energies agreed within 0.13 meV per atom in nine of ten, but about one magnetic run in fifty ended in another state."}, "notes": ["A learned potential took the relaxation's first steps, and DFT finished it. No distortion of lower symmetry was looked for, except any that an order of spins or orbitals brings, so the crystal may be unstable against one.", "The values with spin–orbit coupling rest on a further run, with no atom moved. All the others leave it out. In our tests on six compounds, our DFT code and VASP differed by 0.01 eV per atom on average in the coupling's effect on the formation energy.", "The hull is built from a list of measured and predicted phases of these elements, in the same method. Most of those were relaxed by a learned potential and then loosely by DFT, which in a few left the potential's cell as it was.", "In our tests the cohesive energies of 22 transition metals missed by 0.4 eV per atom on average, and a compound carries its elements' errors in proportion.", "The formation energy is relative to ω-Ti (lower in r²SCAN than its usual form), fcc Au and tetragonal In.", "In an intermetallic compound, boride, carbide or silicide of a transition metal, the gap in r²SCAN can be too wide as well as too narrow."], "caution": "Some of these results are doubtful; see the notes after them.", "structure": {"cell": {"a": 6.29}, "sites": [["Ti", "4a", 0, 0, 0], ["Au", "4c", 0.25, 0.25, 0.25], ["In", "4b", 0.5, 0.5, 0.5]], "relaxed_in": "r²SCAN", "before_relaxation": {"source": "a calculated one from the Alexandria database", "space_group": "F-43m", "cell": {"a": 6.338}, "sites": [["Ti", "4a", 0, 0, 0], ["Au", "4c", 0.25, 0.25, 0.25], ["In", "4b", 0.5, 0.5, 0.5]]}}, "values": {"formation_energy_eV_per_atom": -0.384, "energy_above_hull_meV_per_atom": 4, "cohesive_energy_eV_per_atom": 3.89, "band_gap_eV": 0.54, "gap_is_direct": false, "least_direct_gap_eV": 0.96, "density_g_per_cm3": 9.6, "volume_Å3_per_atom": 20.73, "magnetic_order": "none", "formation_energy_with_spin_orbit_eV_per_atom": -0.425, "band_gap_with_spin_orbit_eV": 0.46, "least_direct_gap_with_spin_orbit_eV": 0.86, "dimensions_of_bonding": 3, "is_polar": false, "nearest_neighbours_Å": {"Au–In": 2.72, "Ti–Au": 2.72}, "neighbours": {"Ti": "4 Au at 2.72 Å and 6 In at 3.14 Å", "Au": "4 In at 2.72 Å and 4 Ti at 2.72 Å", "In": "4 Au at 2.72 Å and 6 Ti at 3.14 Å"}, "lowest_mixture_of_other_formulas": [{"formula": "Ti2AuIn", "space_group": "I4/mmm", "share_of_atoms": 0.444, "formation_energy_eV_per_atom": -0.399, "structure_is_from": "our own calculations"}, {"formula": "AuIn2", "space_group": "Fm-3m", "share_of_atoms": 0.333, "formation_energy_eV_per_atom": -0.312, "structure_is_from": "the Materials Project"}, {"formula": "TiAu", "space_group": "Pmma", "share_of_atoms": 0.222, "formation_energy_eV_per_atom": -0.478, "structure_is_from": "the Materials Project"}], "energy_above_that_mixture_meV_per_atom": 4}, "notes_on_the_results": {"notes": ["With a gap as narrow as this crystal's, r²SCAN can put the wrong valley lowest, as it does in Ge.", "Learned potentials relaxed some other structures of this formula and put them higher, and DFT didn't calculate them, so one may still be lower. The nearest is in space group P6_3/mmc, and is estimated to lie about 50 meV per atom higher.", "The relaxed crystal is itself among the listed phases, one built by analogy with a form of ZrAuIn.", "No moments survive from a start with parallel spins.", "The band gap is indirect, from Γ to X. The least direct gap lies at X."]}, "run_times": {"relaxation_and_ground_state": ["The learned potential PET-MAD, first guess at the structure, which DFT may not use (3 atoms): 12 s on 4 vCPUs (AMD EPYC).", "Our DFT code, r²SCAN single point, 4 runs (3 atoms): from 5 s (6×6×6 k-mesh) to 6 s (9×9×9 k-mesh) on 4 vCPUs (AMD EPYC), summing to 23 s.", "Our DFT code, r²SCAN relaxation (3 atoms, 7×7×7 k-mesh, 4 steps): 8 s on 4 vCPUs (AMD EPYC).", "Our DFT code, r²SCAN single point with band energies, 3 runs (3 atoms, 7×7×7 k-mesh): from 5 s (bands at 12 k-points) to 8 s (bands at 73 k-points) on 4 vCPUs (AMD EPYC), summing to 18 s.", "Our DFT code, r²SCAN+SOC single point with band energies (3 atoms, 6×6×6 k-mesh, bands at 9 k-points): 8 s on 4 vCPUs (AMD EPYC).", "Together these used 4.6 vCPU-minutes."]}}